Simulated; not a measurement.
{"formula": "MnMoO4", "space_group": "I-4", "property": "lattice thermal conductivity", "of": {"temperature_K": 600}, "method": {"name": "the phonons' Boltzmann equation by relaxation times, with three-phonon and isotope scattering but none by spins, and wave-like tunnelling between branches, on forces from r²SCAN+U+rVV10", "program": "The DFT code and phono3py 4.13, with our own scripts for the force constants", "known_error": "In our tests near 300 K, some in PBEsol, crystals that were too anharmonic for this method or had imaginary modes came out at 0.3 to 4 times the measured value."}, "notes": ["The crystal is taken as perfectly ordered, and any mixing of its elements on one kind of site, as in a solid solution, would usually lower the conductivity, and greatly if their masses differ widely.", "Wavevectors q are in the reciprocal axes of the conventional cell.", "The remaining notes are on the crystal's structure and ground state.", "In our tests on oxides of divalent Mn or Ni, the gap in r²SCAN with a U was mostly too narrow, by up to 1.8 eV.", "r²SCAN+U+rVV10 can choose the wrong magnetic order, or give one to a crystal that really has none."], "caution": "Some of these results are doubtful; see the notes after them.", "structure": {"cell": {"a": 6.145, "c": 8.688}, "sites": [["Mn", "2a", 0, 0, 0], ["Mo", "2c", 0, 0.5, 0.25], ["O", "8g", 0.0057, 0.2657, 0.1328]], "relaxed_in": "r²SCAN+U+rVV10 (U = 1.7 eV on Mn and 2.7 eV on Mo)", "starting_structure": "a calculated one from the Alexandria database"}, "values": {"conductivity_W_per_m_K": null}, "ground_state": {"method": "r²SCAN+U+rVV10", "program": "dft", "energy_above_hull_meV_per_atom": 168, "magnetic_order": "antiferromagnetic"}, "notes_on_the_results": {"notes": ["The conductivity isn't settled, since the fitted force constants give imaginary phonons, among them one of 13i cm⁻¹ at q = (1/2, 0, 1/2) (in the Brillouin zone of I-4), with 44% of its kinetic energy on O, 35% on Mo and 21% on Mn, so the crystal may be unstable at 0 K in this method, though the error from the fit or the k-points can be as large in a soft mode.", "With the imaginary modes simply left out, phono3py gives 3.1 W/(m K) at 600 K, as a mean over directions, with principal values from 3.0 to 3.2. That is by relaxation times and tunnelling, and without four-phonon scattering. It may be far off, and counts as no value. In our test in DFT, five real crystals with modes of up to 110i cm⁻¹ came out at 0.3 to 1.9 times their measured conductivities.", "The forces are those of the antiferromagnetic state that was calculated, at 0 K. Its spins then have less symmetry than the crystal, so the fit averages the force constants over their domains, and misses the harmonic forces by 1.2%. Heat that the spins carry is left out, and so is their scattering of phonons. That scattering would lower the lattice's part, above all where the spins are disordered. In our test at 300 K, MnF₂, MnO and MnTe, and NiO and Fe₂O₃ with a U, came out at 0.7 to 1.4 times their measured conductivities, but Cr₂O₃ at 3.4 times.", "Its harmonic spectrum, by frozen waves, leaves it unsettled whether any mode is imaginary. The lowest came out at 8i cm⁻¹ at the zone-boundary point q = (0, 0, 1).", "The remaining notes are on the crystal's structure and ground state.", "The crystal's structure is within 0.1 Å of space group F-43m.", "The crystal lies 168 meV per atom above another structure of this formula, one from the Materials Project in space group P2/c.", "Another structure of this formula, a measured one (COD 1527061) in space group C2/m, lies 120 meV per atom below the crystal."]}, "run_times": {"this_property": ["Drawing of randomly displaced supercells: 1 s on 4 vCPUs (AMD EPYC).", "r²SCAN+U+rVV10 single point, 122 runs (spin-polarised): from 8 s (48 atoms, 2 k-points) to 54 s (60 atoms, 4 k-points) on 16 vCPUs, summing to 44 min.", "PBEsol+U single point (12 atoms, 30 k-points, spin-polarised): 22 s on 4 vCPUs (Intel Xeon).", "PBEsol+U relaxation, 2 runs (12 atoms, spin-polarised): 13 s (108 k-points, 2 steps) and 20 s (30 k-points, 8 steps) on 16 vCPUs (Intel Xeon).", "PBEsol+U single point with band energies, 2 runs (12 atoms, 108 k-points, spin-polarised): 25 s (bands at 33 k-points) and 32 s (bands at 77 k-points) on 16 vCPUs (Intel Xeon).", "PBEsol+U DFPT permittivity and Born charges with their ground state (12 atoms, 30 k-points, further k-points of its own for the field's response, spin-polarised): 46 s on 16 vCPUs (Intel Xeon).", "phono3py, harmonic phonons, after a fit of force constants to given forces (6 atoms, 2,178 q-points): 38 s on 16 vCPUs (AMD EPYC).", "phono3py, phonon Boltzmann transport by relaxation times with three-phonon scattering, after a fit of force constants to given forces (6 atoms, 2,178 q-points): 3.1 min on 16 vCPUs (AMD EPYC).", "Together these used 13 vCPU-hours."]}}